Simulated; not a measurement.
{"formula": "Ti3RhSi3", "space_group": "Cmcm", "property": "relaxed structure and formation energy", "method": {"name": "r²SCAN", "program": "dft", "known_error": "On alloys and other crystals with few anions or none in our tests, it missed measured formation enthalpies by 0.05 eV per atom and volumes by 1.5% on average. Its competing phases and elements may have used any of our builds. Put on one zero, their energies agreed within 0.13 meV per atom in nine of ten, but about one magnetic run in fifty ended in another state."}, "notes": ["A learned potential took the relaxation's first steps, and DFT finished it. No distortion of lower symmetry was looked for, except any that an order of spins or orbitals brings, so the crystal may be unstable against one.", "The hull is built from a list of measured and predicted phases of these elements, in the same method. Most of those were relaxed by a learned potential and then loosely by DFT, which in a few left the potential's cell as it was.", "In our tests the cohesive energies of 22 transition metals missed by 0.4 eV per atom on average, and a compound carries its elements' errors in proportion.", "The states at the Fermi level are averaged over about 0.1 eV.", "A label such as Ti1 counts that element's sites, in the structure's order.", "The formation energy is relative to ω-Ti (lower in r²SCAN than its usual form), fcc Rh and diamond Si.", "Our list of phases has no other structure of this formula, so none was compared."], "values": {"formation_energy_eV_per_atom": -0.843, "energy_above_hull_meV_per_atom": 51, "cohesive_energy_eV_per_atom": 5.63, "band_gap_eV": 0.0, "states_at_fermi_level_per_eV_per_atom": 0.45, "unenhanced_sommerfeld_coefficient_mJ_per_K2_per_mol_of_atoms": 1.07, "density_g_per_cm3": 5.32, "volume_Å3_per_atom": 14.74, "magnetic_order": "none", "dimensions_of_bonding": 3, "is_polar": false, "nearest_neighbours_Å": {"Rh–Si": 2.33, "Si–Si": 2.33, "Ti–Si": 2.55}, "neighbours": {"Ti1": "7 Si (1 at 2.55, 4 at 2.67 and 2 at 2.79 Å), 2 Rh at 3.03 Å and 6 Ti (2 at 3.15 and 4 at 3.29 Å)", "Ti2": "6 Si at 2.61 to 2.71 Å, 3 Rh (2 at 2.93 and 1 at 2.99 Å) and 5 Ti (1 at 3.15, 2 at 3.17 and 2 at 3.29 Å)", "Rh": "4 Si at 2.33 Å and 8 Ti (4 at 2.93, 2 at 2.99 and 2 at 3.03 Å) [distorted icosahedron]", "Si1": "2 Si at 2.33 Å and 7 Ti (1 at 2.55, 4 at 2.61 and 2 at 2.79 Å)", "Si2": "1 Si at 2.33 Å, 2 Rh at 2.33 Å and 6 Ti (4 at 2.67, 1 at 2.68 and 1 at 2.71 Å)"}, "shortest_distances_of_other_pairs_Å": {"Rh–Rh": 3.67}, "lowest_mixture_of_other_formulas": [{"formula": "TiSi", "space_group": "Pnma", "share_of_atoms": 0.571, "formation_energy_eV_per_atom": -0.796, "structure_is_from": "the Materials Project"}, {"formula": "TiRhSi", "space_group": "Pnma", "share_of_atoms": 0.429, "formation_energy_eV_per_atom": -1.026, "structure_is_from": "the Materials Project"}], "energy_above_that_mixture_meV_per_atom": 51}, "structure": {"cell": {"a": 3.674, "b": 9.287, "c": 12.094}, "sites": [["Ti", "4c", 0, 0.0153, 0.25], ["Ti", "8f", 0, 0.2933, 0.1015], ["Rh", "4a", 0, 0, 0], ["Si", "4c", 0, 0.7413, 0.25], ["Si", "8f", 0, 0.4154, 0.5994]], "relaxed_in": "r²SCAN", "before_relaxation": {"source": "a calculated one from the Alexandria database", "space_group": "Cmcm", "cell": {"a": 3.689, "b": 9.324, "c": 12.149}, "sites": [["Ti", "4c", 0, 0.0167, 0.25], ["Ti", "8f", 0, 0.2942, 0.1015], ["Rh", "4a", 0, 0, 0], ["Si", "4c", 0, 0.7438, 0.25], ["Si", "8f", 0, 0.4141, 0.6003]]}}, "notes_on_the_results": {"notes": ["No lower state came from starting with parallel or opposed spins."]}, "run_times": {"relaxation_and_ground_state": ["The learned potential PET-MAD, first guess at the structure, which DFT may not use (14 atoms): 8 s on 4 vCPUs (Intel Xeon).", "r²SCAN single point, 8 runs (14 atoms): from 11 s (160 k-points, light settings) to 33 s (160 k-points, spin-polarised, light settings) on 4 vCPUs (AMD EPYC), summing to 2.7 min.", "r²SCAN single point, 3 runs: from 10 s (14 atoms, 480 k-points) to 24 s (28 atoms, 80 k-points, spin-polarised, light settings) on 16 vCPUs (AMD EPYC), summing to 54 s.", "r²SCAN relaxation (14 atoms, 225 k-points, 6 steps): 13 s on 16 vCPUs (AMD EPYC).", "r²SCAN single point with band energies (14 atoms, 288 k-points, bands at 208 k-points): 10 s on 16 vCPUs (AMD EPYC).", "Together these used 32 vCPU-minutes."]}}